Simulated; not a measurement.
{"formula": "TiNiPt3", "space_group": "C2/m", "property": "orbital make-up of the electronic states", "method": {"name": "r²SCAN, with Löwdin's projections of the states", "program": "our DFT code", "known_error": "In our tests on 61 crystals, our DFT code and VASP agreed within 0.05 eV on a centre and 1 point on a share nine times in ten, but another choice of orbitals often changes a share by 10 to 60% of itself, and typically moves a centre by 0.1 eV, or by 0.3 for an early metal's d and 0.7 for a metal's p."}, "notes": ["Our DFT code projects the states on free atoms' orbitals, made orthogonal by Löwdin's method, and our own script averages over energy, so counts and shares are approximate.", "A shell's centre is the mean energy of the middle 80% of its filled states, over all its element's atoms, and its marks are the means around their 10% and 90% points. Its count includes its share of the bonds, so a formally empty shell has one too.", "Energies are from the Fermi level, and states are counted down to −12 eV, or −17 for Ti 3d. A shell may have gaps between its marks, so its centre is a mean and needn't be a level. Weight in a distant band can pull a mark far out, and the centre too.", "Densities of states are of both spins, and are converged to about 5%, except beside narrow peaks and in dips. Those at the Fermi level are averaged over about 0.1 eV, so beside a steep edge they take in its tail.", "The rest of the states lies in shells that aren't named, such as most elements' outer s, or in no orbital, as between the atoms. Most metals' empty p shells aren't projected on, so their neighbours' counts and shares take in part of that weight.", "These states are calculated without spin–orbit coupling, which would split Pt 5d.", "The remaining notes are on the crystal's structure and ground state.", "r²SCAN can give a metal moments that are too large, or that the real one lacks, and can choose the wrong order."], "values": {"filled_shells": {"Ti 3d": {"electrons_per_atom": 2.8, "centre_eV": -2.85, "lower_mark_eV": -5.9, "upper_mark_eV": -0.6}, "Ni 3d": {"electrons_per_atom": 8.8, "centre_eV": -1.92, "lower_mark_eV": -4.1, "upper_mark_eV": -0.6}, "Pt 5d": {"electrons_per_atom": 8.9, "centre_eV": -3.81, "lower_mark_eV": -6.0, "upper_mark_eV": -1.3}}, "states_at_the_fermi_level_per_eV_per_atom": 0.75, "mean_states_per_eV_per_atom_in_ranges_from_the_fermi_level": {"−1.5 to 0 eV": 1.08, "−0.3 to 0 eV": 0.65, "0 to 0.3 eV": 0.67, "0 to 1.5 eV": 0.76}, "shares_at_the_fermi_level_percent": {"Pt 5d": 38, "Ni 3d": 38, "Ti 3d": 13, "the rest": 11}, "states_at_the_fermi_level_per_eV_per_atom_of_its_element": {"Ti 3d": 0.5, "Ni 3d": 1.4, "Pt 5d": 0.47}}, "structure": {"cell": {"a": 13.907, "b": 3.837, "c": 5.447, "beta": 99.78}, "sites": [["Ti", "4i", 0.1064, 0, 0.0555], ["Ni", "4i", 0.3013, 0, 0.6517], ["Pt", "4i", 0.1101, 0, 0.5453], ["Pt", "4i", 0.2967, 0, 0.155], ["Pt", "4i", 0.4954, 0, 0.7519]], "relaxed_in": "r²SCAN", "starting_structure": "a calculated one from the Alexandria database"}, "ground_state": {"method": "r²SCAN", "program": "our DFT code", "energy_above_hull_meV_per_atom": 74, "magnetic_order": "ferromagnetic"}, "notes_on_the_results": {"notes": ["Within 1.5 eV of the Fermi level the density of states, per eV and atom and averaged over about 0.1 eV, is highest (1.46) at the lower end of that range. Within 1.5 eV of the Fermi level it is lowest (0.55) at +0.55 eV."]}, "run_times": {"this_property": ["Our DFT code, r²SCAN single point with density of states (10 atoms, 700 k-points, 3,888-point k-mesh for the density of states, spin-polarised): 4.6 min on 16 vCPUs (Intel Xeon)."]}}